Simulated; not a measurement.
{"formula": "V4InC2S", "space_group": "P-6m2", "property": "relaxed structure and formation energy", "method": {"name": "r²SCAN", "program": "dft", "known_error": "On alloys and other crystals with few anions or none in our tests, it missed measured formation enthalpies by 0.05 eV per atom and volumes by 1.5% on average. Its competing phases and elements may have used any of our builds. Put on one zero, their energies agreed within 0.13 meV per atom in nine of ten, but about one magnetic run in fifty ended in another state."}, "notes": ["A learned potential took the relaxation's first steps, and DFT finished it. No distortion of lower symmetry was looked for, except any that an order of spins or orbitals brings, so the crystal may be unstable against one.", "The hull is built from a list of measured and predicted phases of these elements, in the same method. Most of those were relaxed by a learned potential and then loosely by DFT, which in a few left the potential's cell as it was.", "In our tests the cohesive energies of 22 transition metals missed by 0.4 eV per atom on average, and a compound carries its elements' errors in proportion.", "The states at the Fermi level are averaged over about 0.1 eV.", "A label such as V1 counts that element's sites, in the structure's order.", "Our list of phases has no other structure of this formula, so none was compared."], "caution": "Some of these results are doubtful; see the notes after them.", "structure": {"cell": {"a": 3.058, "c": 12.057}, "sites": [["V", "2g", 0, 0, 0.3653], ["V", "2h", "1/3", "2/3", 0.1933], ["In", "1a", 0, 0, 0], ["C", "2i", "2/3", "1/3", 0.2737], ["S", "1d", "1/3", "2/3", 0.5]], "relaxed_in": "r²SCAN", "before_relaxation": {"source": "a calculated one from the Open Quantum Materials Database", "space_group": "P-6m2", "cell": {"a": 3.062, "c": 12.149}, "sites": [["V", "2g", 0, 0, 0.3652], ["V", "2h", "1/3", "2/3", 0.1935], ["In", "1a", 0, 0, 0], ["C", "2i", "2/3", "1/3", 0.2743], ["S", "1d", "1/3", "2/3", 0.5]]}}, "values": {"formation_energy_eV_per_atom": -0.658, "energy_above_hull_meV_per_atom": 64, "cohesive_energy_eV_per_atom": 5.57, "band_gap_eV": 0.0, "states_at_fermi_level_per_eV_per_atom": 0.71, "unenhanced_sommerfeld_coefficient_mJ_per_K2_per_mol_of_atoms": 1.68, "density_g_per_cm3": 6.37, "volume_Å3_per_atom": 12.21, "magnetic_order": "ferromagnetic", "kind_of_order_is_decided_in_this_method": false, "net_moment_μB_per_formula_unit": 0.26, "dimensions_of_bonding": 3, "is_polar": false, "nearest_neighbours_Å": {"V–C": 2.01, "V–S": 2.4, "V–In": 2.92}, "neighbours": {"V1": "3 C at 2.08 Å, 3 S at 2.40 Å and 10 V (3 at 2.72, 6 at 3.06 and 1 at 3.25 Å) [VC₃S₃ octahedron, angles 79 to 94°]", "V2": "3 C at 2.01 Å, 9 V (3 at 2.72 and 6 at 3.06 Å) and 3 In at 2.92 Å", "In": "6 V at 2.92 Å and 6 In at 3.06 Å [anticuboctahedron]", "C": "6 V (3 at 2.01 and 3 at 2.08 Å)", "S": "6 V at 2.40 Å"}, "lowest_mixture_of_other_formulas": [{"formula": "V6C5", "space_group": "P3_112", "share_of_atoms": 0.412, "formation_energy_eV_per_atom": -0.662, "structure_is_from": "the Materials Project"}, {"formula": "VS", "space_group": "P6_3/mmc", "share_of_atoms": 0.25, "formation_energy_eV_per_atom": -1.319, "structure_is_from": "the Materials Project"}, {"formula": "V2InC", "space_group": "P6_3/mmc", "share_of_atoms": 0.25, "formation_energy_eV_per_atom": -0.438, "structure_is_from": "the Materials Project"}, {"formula": "V2In5", "space_group": "P4/mbm", "share_of_atoms": 0.087, "formation_energy_eV_per_atom": -0.106, "structure_is_by_analogy": true}], "energy_above_that_mixture_meV_per_atom": 64}, "notes_on_the_results": {"notes": ["Through its 3 C and 3 S, V1 shares a face with 1 V, edges with 9 V, and corners with 9 V (V–C/S–V 137 to 177°). Through its 3 C, V2 shares edges with 3 V, and corners with 9 V (V–C–V 99 to 177°). That count leaves out In.", "The formation energy is relative to bcc V, tetragonal In, graphite and orthorhombic S₈.", "The magnetic order is undecided, since the lowest states are too close to rank with confidence. DFT often gives a metal weak moments that the real one lacks, so this one's may not be real."]}, "run_times": {"relaxation_and_ground_state": ["The learned potential PET-OMat, first guess at the structure, which DFT may not use (8 atoms): 10 s on 4 vCPUs (AMD EPYC).", "r²SCAN single point, 9 runs (8 atoms): from 10 s (676 k-points, light settings) to 41 s (676 k-points, spin-polarised, light settings) on 4 vCPUs (AMD EPYC), summing to 3.3 min.", "r²SCAN single point, 2 runs (16 atoms, spin-polarised, light settings): 10 s (338 k-points) and 26 s (392 k-points) on 16 vCPUs (AMD EPYC).", "r²SCAN relaxation, 3 runs (8 atoms): from 14 s (576 k-points, spin-polarised, 6 steps) to 21 s (1,024 k-points, spin-polarised, 4 steps) on 16 vCPUs (AMD EPYC), summing to 49 s.", "r²SCAN single point with band energies (8 atoms, 1,024 k-points, bands at 204 k-points, spin-polarised): 19 s on 16 vCPUs (AMD EPYC).", "Together these used 41 vCPU-minutes."]}}